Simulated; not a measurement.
{"formula": "Pb0.257Ca0.743Te", "space_group": "Fm-3m", "property": "random alloy", "of": {"alloy": "Pb1-xCaxTe", "x": 0.743}, "method": {"name": "r²SCAN+rVV10 on a special quasirandom cell of 70 atoms, at 0 K and without the entropy of mixing; the gap is HSE06's without spin–orbit coupling, self-consistent on one k-point, plus what a dense mesh adds in the end members, and with degenerate band edges averaged", "program": "The DFT code, and icet 4.0 for the arrangement", "known_error": "In our tests on 56 compounds of Tl, Pb or Bi, HSE06 without spin–orbit coupling missed the measured gap by 0.5 eV on average, and was usually too wide; in 15 alloys, mostly of tetrahedral semiconductors, its bowing was 0.2 eV off on average."}, "notes": ["The distances are means over each shared site's 6 nearest atoms.", "The formation energy is relative to fcc Ca, fcc Pb and trigonal Te.", "Our list of phases has no other structure of this formula, so none was compared."], "values": {"band_gap_eV": 2.79, "band_gap_with_spin_orbit_eV": null, "gap_type": "indirect", "valence_top_at": "Γ", "conduction_bottom_at": "X", "bowing_at_this_x_eV": 1.42, "end_members_gaps_in_this_structure_eV": {"PbTe": 1.15, "CaTe": 2.29}, "mixing_energy_meV_per_atom": 12.1, "interaction_parameter_eV_per_shared_site": 0.127, "formation_energy_eV_per_atom": -1.545, "density_g_per_cm3": 5.35, "volume_Å3_per_atom": 32.68, "volume_above_vegards_law_percent": 0.5, "mean_nearest_neighbour_distances_Å": {"Pb–Te": 3.23, "Ca–Te": 3.19}}, "structure": {"cell": {"a": 6.394}, "sites": [[{"Pb": 0.257, "Ca": 0.743}, "4a", 0, 0, 0], ["Te", "4b", 0.5, 0.5, 0.5]], "relaxed_in": "r²SCAN+rVV10", "starting_structure": "one between the relaxed PbTe and CaTe, both begun in the structure of PbTe, which is a measured one from the Crystallography Open Database"}, "ground_state": {"method": "r²SCAN+rVV10", "program": "dft", "energy_above_hull_meV_per_atom": 12}, "notes_on_the_results": {"notes": ["The gap with spin–orbit coupling has no value, since an end member's gap in r²SCAN+rVV10 is too narrow for the coupling's change to be told. Taken as it stands, the coupling's change of −0.28 eV would give 2.51 eV.", "The bowing is of the gap from Γ to X, which is 5.29 eV in PbTe and 2.29 in CaTe.", "The structure is the supercell's average, in PbTe's symmetry, and the atoms lie up to 0.09 Å from its sites. A learned potential took the relaxation's first steps, and DFT finished it."]}, "run_times": {"this_property": ["r²SCAN+rVV10 single point, 8 runs (2 atoms): from 4 s (5×5×5 k-mesh, spin-polarised) to 10 s (8×8×8 k-mesh) on 4 vCPUs, summing to 48 s.", "r²SCAN+rVV10 relaxation, 4 runs (2 atoms): from 5 s (5×5×5 k-mesh, 4 steps) to 11 s (5×5×5 k-mesh, 5 steps) on 4 vCPUs, summing to 27 s.", "r²SCAN+rVV10 relaxation (70 atoms, 2×2×2 k-mesh, 4 steps): 96 s on 16 vCPUs (AMD EPYC).", "r²SCAN+rVV10 single point with band energies, 8 runs (2 atoms): from 4 s (5×5×5 k-mesh, bands at 48 k-points) to 7 s (5×5×5 k-mesh, bands at 47 k-points) on 4 vCPUs, summing to 38 s.", "r²SCAN+rVV10 single point with band energies (70 atoms, 1 k-point, bands at 4 k-points): 33 s on 16 vCPUs (AMD EPYC).", "r²SCAN+rVV10+SOC single point with band energies, 4 runs (2 atoms): from 5 s (5×5×5 k-mesh, with a search for the band edges over many further k-points) to 10 s (5×5×5 k-mesh, bands at 9 k-points) on 4 vCPUs, summing to 28 s.", "The learned potential PET-MAD, first guess at the structure, which DFT may not use (2 atoms): 9 s on 4 vCPUs (AMD EPYC).", "The learned potential PET-MAD, relaxations of the shaken end members, with the choice of their supercell (70 atoms): 43 s on 4 vCPUs (AMD EPYC).", "HSE06 single point with band energies, 4 runs (2 atoms, bands at 4 k-points): from 7 s (5×5×5 k-mesh) to 9 s (35 k-points) on 16 vCPUs (AMD EPYC), summing to 32 s.", "icet and the learned potential PET-MAD, search for a special quasirandom structure, and its relaxation to start DFT from (70 atoms): 26 s on 4 vCPUs (AMD EPYC).", "HSE06 single point with unfolded bands (70 atoms, 1 k-point, bands at 2 k-points): 15 min on 32 vCPUs (AMD EPYC).", "Together these used 8.9 vCPU-hours.", "Of these, the runs added for a random alloy's supercell (methods run: r²SCAN+rVV10, a learned potential, HSE06, r²SCAN+rVV10+SOC) used 8.9 vCPU-hours.", "A calculation may also rest on runs that weren't added for it.", "Its runs, timed or not, include those on its pure end members."]}}